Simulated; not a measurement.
{"film": "amorphous In–Ga–Zn oxide (In:Ga:Zn = 2:1:2)", "defect": "one added H", "method": "Plane-wave PAW DFT in VASP 6.6.1, with the potentials In_d, Ga_d_GW, Zn, O and H, at 450 eV, in a periodic amorphous cell of about 72 metal atoms, made self-consistent at the one k-point (¼, ¼, ¼). Each run begins with a rough one in PBEsol, which in a charged cell gives a BRMIX warning, as it starts from neutral atoms. Every run is a single point at a structure that r²SCAN relaxed in our DFT code, in a cell that a learned potential had quenched. A defect's structure is a minimum from a search about one site. It needn't be the lowest there, nor its charge the stable one. The cell has one defect for about 100 O, and a uniform background cancels any charge. Its O are matched to the perfect film's by the least movement, which also names any vacant site, and a distance from the defect is from the nearest of that site and its H. r²SCAN and LAK are meta-GGAs, and HSE06 is a screened hybrid. A shift is a core electron's binding energy, as XPS sees it, less its element's mean in the perfect cell. An initial-state shift has no hole, and is that of the depth of r²SCAN's 1s level, for the metals too. A shift with the hole comes from the cost in total energy of taking an electron from one atom's O 1s, In 3d, Ga 2p or Zn 2p shell and out of the cell, while the valence electrons relax, without spin, and the atoms and the other core electrons are held. That cost less the 1s level's depth is set against its mean over eight O, or two atoms of that metal, drawn at random from the perfect cell, and the difference is added to the initial-state shift. A defect's cell is aligned with the perfect one on the levels of the half of the atoms that lie furthest from the defect. The atoms described are any hydroxyl's O, the nearest metal to any H on metal and, where electrons are trapped, the nearby metal or pair of metals whose spheres gain most s electrons in r²SCAN. Beside an H, those must also match the metals that hold the electrons in our DFT code. If that leaves no O or no metal, the most changed one is added, which is that within 4 Å whose 1s level the defect moves most, up or down. In, Ga and Zn count as bonded to O within 2.65, 2.35 and 2.5 Å, and to H within 2.45, 2.2 and 2.25, and H to O within 1.3.", "film's_making": "The film is modelled by 7 cubic, periodic and stoichiometric cells of 161 atoms, with no surface and no hydrogen of their own. A learned potential cooled each from a melt, at 10 K/ps from 1,900 to 700 K, at no pressure. 1 more of this film's cells was dropped for beginning to crystallise. r²SCAN relaxed the cells to zero pressure, though a cube keeps a shear stress of about 1 GPa, and aged them: it put a vacancy (neutral, and +2) or a proton at each O, or a hydride beside each metal atom, relaxed, undid that and relaxed again, and kept any form that was over 0.04 eV lower with no O–O or metal–metal bond. A wider search can still find lower ones. A sputtered or ALD film isn't made so, and its structure may differ.", "known_errors": "An initial-state shift can have the wrong sign beside a defect: in our first 450 or so defects, r²SCAN's hole added 0.4 to 1.0 eV at a hydroxyl, and took 0.3 to 1.0 eV from a metal with trapped electrons, 0.2 ± 0.1 from a hydride's metal and 0.1 ± 0.2 from an O beside a vacancy. Beside a charged defect that was alone, with no free carriers, the shifts would be roughly 0.2 eV higher for each positive charge and lower for each negative one, which can be 100% of them, and that isn't added. The few drawn atoms leave the zero of the shifts with a hole unsure by about 0.04 eV, or 8% of a shift of 0.5 eV. In five defects' cells, a cutoff of 600 eV or four k-points moved r²SCAN's shifts by at most 0.01 eV, or 2% of their mean size. Between gases, such shifts were within about 5% of those of PySCF with all electrons, though each metal had only two or three gases. No larger cell was tried, and no second code has repeated a film.", "lab_check": "Against hydroxyls' measured O 1s shifts in eight crystalline hydroxides and oxyhydroxides, r²SCAN's were 14% (0.16 eV) off on average, mostly too small, which passes our bar of 25%. LAK's and HSE06's were 12% off. In amorphous InGaZnO₄, ZnGa₂O₄ and ZnAl₂O₄, seven separations of O 1s from a metal's line, less the same in that metal's own oxide, were 92% (0.23 eV) off in r²SCAN, which misses that bar, though the sources themselves scatter by 0.1 to 0.3 eV. The shifts of metal–metal bonds in GaSe and InSe had the right sign and were 33% too small, but are too few for a test. No shift at a vacancy or a hydride was checked.", "series": "XPS shifts: added H atoms in amorphous In–Ga–Zn oxide (In:Ga:Zn = 2:1:2)", "cell": {"name": "cell 3, site 140", "atoms_with_no_defect": "In28 Ga14 Zn28 O91", "side_Å": 12.62, "film's_density_g/cm³": 6.03}, "charge": "−1", "hydrogen_is": "H on metal", "atoms_within_4_Å_of_the_defect_or_described_below,_by_their_numbers_in_this_cell,_xyz_in_Å": "H 161: 0.00 0.00 0.00; Zn 47: 0.78 0.19 1.31; Zn 42: 1.06 -0.52 -1.54; Zn 50: -1.24 1.59 -1.05; O 153: 0.18 -2.23 -1.06; O 85: 0.29 1.10 -2.24; O 144: -2.28 -0.07 -1.21; In 7: -1.72 -2.03 -0.20; O 93: -0.74 0.71 2.60; O 92: -0.83 -2.14 1.77; O 106: 2.80 -0.55 -0.51; O 123: -0.63 2.85 0.35; O 146: 2.11 1.82 1.03; Zn 61: 1.73 -2.78 0.08; Ga 37: -1.21 2.38 2.04; O 140: 1.73 -0.32 2.92; Zn 46: -1.81 -1.00 2.95; Ga 39: 3.48 1.22 -0.10; Zn 44: 1.27 3.59 0.32; Zn 59: -2.13 0.16 -3.19; O 88: -3.53 -1.55 0.76; Zn 68: 1.80 2.20 -2.72; O 159: 1.48 -1.46 -3.38", "about_this_form": ["This form came from a search for H on metal, which usually isn't the lowest at this charge: in r²SCAN a hydroxyl beside a metal–metal bond is often lower.", "The film doesn't go back once this defect is undone, so its changes include a lasting rearrangement."], "atoms": [{"line": "O 1s of atom 153", "is": "the most changed O within 4 Å", "neighbours_(and_how_many_O_each_metal_has)": "Zn at 1.98 Å (4 O), Zn at 2.00 Å (4 O), In at 2.09 Å (5 O), Zn at 2.16 Å (5 O)", "from_the_defect_Å": 2.48, "in_the_perfect_film": "Zn at 1.95 Å (4 O), Zn at 1.95 Å (4 O), Zn at 1.99 Å (4 O), In at 2.20 Å (5 O)", "moved_from_there_Å": 1.06, "initial-state_shift_in_r²SCAN_eV": -0.44, "of_which_the_change_from_the_perfect_film_eV": -0.87, "shift_with_the_hole_eV": {"r²SCAN": -0.64, "LAK": -0.71, "HSE06": -0.68}}, {"line": "Zn 2p of atom 47", "is": "the nearest metal to an H on metal", "neighbours": "O at 1.94, 2.06 and 2.12 Å; H at 1.54 Å; nearest metal Zn at 2.95 Å", "from_the_defect_Å": 1.54, "in_the_perfect_film": "O at 1.93, 1.95, 2.00 and 2.08 Å; nearest metal Zn at 2.89 Å", "moved_from_there_Å": 0.92, "initial-state_shift_in_r²SCAN_eV": 0.52, "of_which_the_change_from_the_perfect_film_eV": 0.01, "shift_with_the_hole_eV": {"r²SCAN": 0.15, "LAK": 0.13, "HSE06": 0.11}}], "other_atoms_within_4_Å": {"columns": "the atom (and its neighbours), its distance from the defect in Å, its initial-state shift in r²SCAN, and the change in that from the perfect film, in eV", "rows": ["Zn 42 (4 O and 1 H, was 4 O) 1.94 -0.25 -0.08", "Zn 50 (4 O) 2.27 -0.10 -0.16", "O 85 (Zn3) 2.51 -0.62 -0.10", "O 144 (InZn3) 2.58 -0.48 -0.39", "In 7 (5 O) 2.67 -0.11 -0.46", "O 93 (InGaZn2) 2.79 0.18 -0.18", "O 92 (In2Zn, was In2Zn2) 2.90 -0.41 -0.37", "O 106 (Ga2Zn) 2.90 0.01 0.10", "O 123 (GaZn3) 2.94 0.27 0.07", "O 146 (InGaZn2, was InGaZn) 2.96 0.02 0.46", "Zn 61 (4 O) 3.27 0.07 -0.07", "Ga 37 (4 O) 3.36 -0.03 0.04", "O 140 (In2Zn2) 3.41 0.17 -0.02", "Zn 46 (4 O) 3.60 0.19 -0.15", "Ga 39 (5 O) 3.69 0.30 0.31", "Zn 44 (5 O) 3.82 -0.06 0.24", "Zn 59 (4 O) 3.84 -0.20 -0.31", "O 88 (In2Zn) 3.93 -0.59 -0.05", "Zn 68 (4 O) 3.93 0.05 0.14", "O 159 (InZn3) 3.97 0.01 -0.52"]}, "initial-state_shifts_in_r²SCAN_of_the_cell's_91_O": {"mean_change_from_the_perfect_film_of_the_11_within_4_Å_eV": -0.17, "greatest_eV": {"here": 0.59, "at_the_same_sites_in_the_perfect_film": 0.59}, "number_over_+0.8_eV": {"here": 0, "at_the_same_sites_in_the_perfect_film": 0}}, "rough_addition_to_the_shifts_beside_the_defect_if_it_were_alone,_with_no_background_or_free_carriers,_as_a_point_charge_in_the_film's_calculated_static_permittivity_eV": -0.2, "mean_seconds_for_one_hole_on_16_vCPUs,_with_the_last_two_starting_from_r²SCAN's_orbitals": {"the start in PBEsol": 222, "r²SCAN": 403, "LAK": 534, "HSE06": 2414}, "run_times": ["r²SCAN ground state, with core levels and field gradients, in VASP, 2 runs (161 to 162 atoms): 419 to 564 s each on 16 vCPUs (AMD EPYC).", "single points with a core hole in r²SCAN, then LAK, then HSE06, in VASP, 2 runs (162 atoms): 3,556 to 3,594 s each on 16 vCPUs (AMD EPYC, Intel Xeon).", "LAK ground state, with core levels and field gradients, in VASP (162 atoms): 709 s on 16 vCPUs (AMD EPYC).", "HSE06 ground state, with core levels and field gradients, in VASP (162 atoms): 1,752 s on 16 vCPUs (Intel Xeon)."]}